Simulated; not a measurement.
{"formula": "Pr3Sn5", "space_group": "Cmcm", "property": "plasma frequency and Fermi velocity", "method": {"name": "r²SCAN", "program": "Our DFT code and BoltzTraP2 26.3.1", "known_error": "In our tests on 28 metals, its plasma frequencies missed the measured ones by 13% in the median and were mostly too high, most of all in the magnets Fe and FeSn, at 1.7 and 2.6 times the measured."}, "notes": ["BoltzTraP2 interpolated the bands from 3985 irreducible k-points. The sums over the Fermi surface are at 300 K, without spin–orbit coupling. The plasma frequency is Drude's, unscreened. All electrons are taken to have one mean free path λ, which isn't calculated. Correlations that make electrons heavier are left out.", "The remaining notes are on the crystal's structure and ground state.", "A real form can lie above another if it is made at high pressure or temperature. DFT can also misrank two forms, as r²SCAN puts rutile above anatase, and hcp Co above bcc.", "Pr is calculated as trivalent, with its 4f electrons held in the core, so their moment and levels are left out. Its PAW file is pslibrary's, regenerated with an added f projector that was set by agreement with VASP.", "The ground state's values with spin–orbit coupling are our DFT code's without it, plus the changes that VASP finds in r²SCAN, since our DFT code can't add it with our PAW files that hold 4f electrons in the core."], "caution": "The crystal's structure or ground state is in some doubt; see the notes after the results.", "structure": {"cell": {"a": 10.327, "b": 8.25, "c": 10.68}, "sites": [["Pr", "4c", 0, 0.1384, 0.25], ["Pr", "8e", 0.3003, 0, 0], ["Sn", "4c", 0, 0.5277, 0.25], ["Sn", "8f", 0, 0.1765, 0.5486], ["Sn", "8g", 0.2101, 0.7849, 0.25]], "relaxed_in": "r²SCAN", "starting_structure": "a calculated one from the Materials Project"}, "values": {"plasma_frequency_eV": 2.47, "rms_fermi_velocity_1e5_m_per_s": 3.2, "resistivity_times_mean_free_path_1e-16_ohm_m2": 28.3, "lowest_plasma_frequency_eV": 2.32, "highest_plasma_frequency_eV": 2.64, "resistivity_times_mean_free_path_along_best_axis_1e-16_ohm_m2": 24.6, "resistivity_times_mean_free_path_along_worst_axis_1e-16_ohm_m2": 31.1}, "ground_state": {"method": "r²SCAN", "program": "our DFT code", "energy_above_hull_meV_per_atom": 24, "magnetic_order_without_4f_moments": "none"}, "notes_on_the_results": {"notes": ["The plasma frequency is 2.64 eV along c, 2.45 along b and 2.32 along a, with a root mean square of 2.47. On their own k-mesh, these sums have 0.65 states per eV and atom at the Fermi level.", "The resistivity times λ is 24.6 × 10⁻¹⁶ Ω m² along c, 30.1 along b and 31.1 along a, with a harmonic mean of 28.3.", "The remaining notes are on the crystal's structure and ground state.", "The crystal lies 24 meV per atom above another structure of this formula, one built by analogy with a form of Pr₃Ge₅, in space group Fdd2."]}, "run_times": {"this_property": ["Our DFT code, r²SCAN single point with band energies, 13 runs (16 atoms, 96 k-points): from 15 s (bands at 42 k-points) to 1.8 min (bands at 1,458 k-points) on 16 vCPUs (AMD EPYC), summing to 12 min.", "BoltzTraP2, band interpolation and Boltzmann transport, 5 runs (16 atoms, 8 bands): from 3 s (42 irreducible k-points) to 14 s (1,458 irreducible k-points) on 4 vCPUs (Intel Xeon), summing to 26 s.", "BoltzTraP2, band interpolation and Boltzmann transport (16 atoms, 8 bands, 3,985 irreducible k-points): 64 s on 32 vCPUs (AMD EPYC).", "Together these used 3.8 vCPU-hours."]}}